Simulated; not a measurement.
{"formula": "Ba3Mg7In2", "space_group": "P2/m", "property": "relaxed structure and formation energy", "method": {"name": "r²SCAN", "program": "dft", "known_error": "On alloys and other crystals with few anions or none in our tests, it missed measured formation enthalpies by 0.05 eV per atom and volumes by 1.5% on average. Its competing phases and elements may have used any of our builds. Put on one zero, their energies agreed within 0.13 meV per atom in nine of ten, but about one magnetic run in fifty ended in another state."}, "notes": ["A learned potential took the relaxation's first steps, and DFT finished it. No distortion of lower symmetry was looked for, except any that an order of spins or orbitals brings, so the crystal may be unstable against one.", "The hull is built from a list of measured and predicted phases of these elements, in the same method. Most of those were relaxed by a learned potential and then loosely by DFT, which in a few left the potential's cell as it was.", "The states at the Fermi level are averaged over about 0.1 eV.", "A label such as Ba1 counts that element's sites, in the structure's order.", "The formation energy is relative to bcc Ba, hcp Mg and tetragonal In.", "Our list of phases has no other structure of this formula, so none was compared."], "values": {"formation_energy_eV_per_atom": -0.175, "energy_above_hull_meV_per_atom": 84, "cohesive_energy_eV_per_atom": 2.08, "band_gap_eV": 0.0, "states_at_fermi_level_per_eV_per_atom": 0.62, "unenhanced_sommerfeld_coefficient_mJ_per_K2_per_mol_of_atoms": 1.45, "density_g_per_cm3": 3.4, "volume_Å3_per_atom": 33.03, "magnetic_order": "none", "dimensions_of_bonding": 3, "is_polar": false, "nearest_neighbours_Å": {"Mg–In": 2.92, "Ba–In": 3.68}, "neighbours": {"Ba1": "4 In at 3.72 Å and 12 Mg at 3.81 to 4.14 Å", "Ba2": "2 In at 3.68 Å, 10 Mg at 3.71 to 4.28 Å and 1 Ba at 4.02 Å", "Mg1": "2 In at 2.92 Å, 6 Mg (2 at 3.05 and 4 at 3.53 Å) and 4 Ba at 4.04 Å", "Mg2": "2 In at 2.96 Å, 6 Mg (2 at 3.03, 2 at 3.43 and 2 at 3.53 Å) and 4 Ba at 3.72 to 4.14 Å", "Mg3": "1 In at 2.99 Å, 4 Mg (2 at 3.03, 1 at 3.05 and 1 at 3.06 Å) and 4 Ba (2 at 3.71 and 2 at 3.81 Å) [1 more In at 3.44 Å]", "Mg4": "1 In at 3.03 Å, 4 Mg (1 at 3.06, 1 at 3.35 and 2 at 3.43 Å) and 6 Ba (2 at 3.81, 2 at 3.89 and 2 at 4.28 Å)", "In": "5 Mg at 2.92 to 3.03 Å and 4 Ba (2 at 3.68 and 2 at 3.72 Å) [1 more Mg at 3.44 Å]"}, "lowest_mixture_of_other_formulas": [{"formula": "BaMgIn", "space_group": "P4/nmm", "share_of_atoms": 0.5, "formation_energy_eV_per_atom": -0.439, "structure_is_from": "Alexandria"}, {"formula": "Ba6Mg23", "space_group": "Fm-3m", "share_of_atoms": 0.302, "formation_energy_eV_per_atom": -0.084, "structure_is_from": "the Materials Project"}, {"formula": "Ba2Mg17", "space_group": "R-3m", "share_of_atoms": 0.198, "formation_energy_eV_per_atom": -0.068, "structure_is_from": "the Materials Project"}], "energy_above_that_mixture_meV_per_atom": 84}, "structure": {"cell": {"a": 6.426, "b": 4.9, "c": 12.785, "beta": 100.09}, "sites": [["Ba", "1a", 0, 0, 0], ["Ba", "2m", 0.1586, 0, 0.378], ["Mg", "1e", 0.5, 0.5, 0], ["Mg", "2m", 0.4381, 0, 0.7979], ["Mg", "2n", 0.1609, 0.5, 0.8003], ["Mg", "2n", 0.3823, 0.5, 0.6069], ["In", "2n", 0.3002, 0.5, 0.188]], "relaxed_in": "r²SCAN", "before_relaxation": {"source": "a calculated one from the Alexandria database", "space_group": "P2/m", "cell": {"a": 6.469, "b": 4.892, "c": 12.758, "beta": 100.35}, "sites": [["Ba", "1a", 0, 0, 0], ["Ba", "2m", 0.1612, 0, 0.3784], ["Mg", "1e", 0.5, 0.5, 0], ["Mg", "2m", 0.4326, 0, 0.7965], ["Mg", "2n", 0.1575, 0.5, 0.8], ["Mg", "2n", 0.3764, 0.5, 0.605], ["In", "2n", 0.3006, 0.5, 0.1877]]}}, "notes_on_the_results": {"notes": ["No moments survive from a start with parallel spins."]}, "run_times": {"relaxation_and_ground_state": ["The learned potential PET-MAD, first guess at the structure, which DFT may not use (12 atoms): 10 s on 4 vCPUs (Intel Xeon).", "r²SCAN single point, 2 runs (12 atoms): 14 s (105 k-points, light settings) and 47 s (24 k-points, spin-polarised) on 4 vCPUs (AMD EPYC).", "r²SCAN single point, 2 runs (12 atoms): 11 s (216 k-points) and 14 s (105 k-points, spin-polarised, light settings) on 16 vCPUs (AMD EPYC).", "r²SCAN relaxation (12 atoms, 96 k-points, 4 steps): 14 s on 16 vCPUs (AMD EPYC).", "r²SCAN single point with band energies (12 atoms, 126 k-points, bands at 154 k-points): 15 s on 16 vCPUs (AMD EPYC).", "Together these used 19 vCPU-minutes."]}}